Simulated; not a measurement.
{"material": "amorphous La₀.₇B₀.₃O₁.₅ on GaN", "family": "amorphous insulators on GaN and silicon carbide", "design": {"channel": "GaN", "host": "La", "guest": "B", "share": 0.3, "nitrogen": 0}, "what": "one periodic stack of amorphous La₀.₇B₀.₃O₁.₅ and GaN(0001), with two interfaces", "formula": "Ga120La28B12H18N120O69", "method": "Quenched from the melt with the learned potential PET-MAD, and partly relaxed in r²SCAN with the channel's inner planes held. The barriers use this stack's line-up, HSE06 edges for the channel, and dielectric-dependent PBE0 edges for the vibrating glass. The channel is two mirrored halves, whose backs are capped with hydrogen and face each other across a gap.", "check_against_measurements": {"summary": "Barriers for holes were compared with 18 photoemission values from three groups, mostly of simple oxides on GaN. A change of insulator within one group's values was 0.63 eV off, against 1.03 eV for predicting no change, but among the metal oxides alone it was hardly better than predicting no change. Barriers for electrons failed the same check (1.6 eV off, no better than no change), and oxynitrides, the interface's own dipole and the other properties are unchecked.", "properties": {"barrier for holes": {"bar": "missed, with an error in a change of 0.63 eV, where 0.5 was allowed and predicting no change gives 1.03", "least_change_taken_as_resolved": "0.65 eV"}}, "failed": {"barrier for electrons": "an error in a change of 1.63 eV, against a bar of 0.50 and 1.60 for predicting no change"}}, "known_limit": "Against 12 measured cases on GaN and SiC, ten of this method's conduction edges were within about 0.8 eV, as often high as low. MgO's was about 3 eV too low, and that of an oxide of Al and Ti 1.5 eV too high. So a change in the barrier for electrons between insulators was no better than predicting none.", "caveats": ["By our own rule, a cell is partly crystallised if its cations' strongest Bragg peak is over half a perfect crystal's. Glassy ones have 0.15 to 0.4 of it, and some lie between.", "The hybrid's gaps of these glasses can miss those of real films by about 2 eV either way. Silica's is 9.9 eV against a measured 8.9 (Afanas'ev and Stesmans, 2000), and MgO's barriers on GaN are 2.3 eV for holes and 0.1 for electrons, against a measured 1.2 and 2.8 (Supardan and colleagues, 2019)."], "against_photoemission": "This very pair wasn't compared. In the check's La₂O₃ on GaN, the barrier for holes is 0.97 eV below one group's measured value. This design may miss by another amount.", "quench_ps": 14.1, "partly_crystallised": false, "strongest_bragg_peak_of_the_cations": 0.261, "barriers_ev": {"electrons": 1.933, "holes": 0.916}, "r2scan_gap_at_one_k_point_ev": 2.286, "largest_force_left_ev_angstrom": 0.211, "structure_from_learned_potential": {"lattice_angstrom": [[9.567, 5.524, 0.0], [-9.567, 5.524, 0.0], [0.0, 0.0, 46.078]], "sites_fractional": [["Ga", 0.0052, 0.5018, 0.6083], ["Ga", 0.1711, 0.8334, 0.6074], ["Ga", 0.9988, 0.9992, 0.6022], ["Ga", 0.1758, 0.3398, 0.61], ["Ga", 0.3386, 0.6763, 0.607], ["Ga", 0.3336, 0.162, 0.6122], ["Ga", 0.5058, 0.4982, 0.6005], ["Ga", 0.6604, 0.8242, 0.6091], ["Ga", 0.5082, 0.0089, 0.6118], ["Ga", 0.6742, 0.3472, 0.6091], ["Ga", 0.8394, 0.6701, 0.6111], ["Ga", 0.8403, 0.1658, 0.6099], ["N", 0.1692, 0.6671, 0.5931], ["N", 0.3383, 0.0008, 0.5958], ["N", 0.1693, 0.1682, 0.5963], ["N", 0.3411, 0.5076, 0.5947], ["N", 0.5035, 0.8418, 0.5947], ["N", 0.4958, 0.3263, 0.5942], ["N", 0.6726, 0.6654, 0.594], ["N", 0.8285, 0.9929, 0.5945], ["N", 0.6764, 0.1767, 0.5966], ["N", 0.8435, 0.5086, 0.5949], ["N", 0.0064, 0.8363, 0.5943], ["N", 0.0063, 0.3348, 0.5958], ["Ga", 0.1664, 0.6665, 0.5516], ["Ga", 0.3348, 0.0002, 0.5533], ["Ga", 0.1691, 0.1683, 0.5526], ["Ga", 0.3327, 0.5012, 0.5516], ["Ga", 0.5004, 0.8355, 0.5526], ["Ga", 0.4993, 0.3299, 0.5517], ["Ga", 0.6696, 0.6687, 0.5516], ["Ga", 0.8312, 0.9993, 0.5518], ["Ga", 0.6677, 0.1677, 0.5536], ["Ga", 0.8348, 0.5013, 0.5527], ["Ga", 0.0007, 0.832, 0.5518], ["Ga", 0.0003, 0.3335, 0.553], ["N", 0.0, 0.5, 0.5387], ["N", 0.1667, 0.8333, 0.5387], ["N", 0.0, 0.0, 0.5387], ["N", 0.1667, 0.3333, 0.5387], ["N", 0.3333, 0.6667, 0.5387], ["N", 0.3333, 0.1667, 0.5387], ["N", 0.5, 0.5, 0.5387], ["N", 0.6667, 0.8333, 0.5387], ["N", 0.5, 0.0, 0.5387], ["N", 0.6667, 0.3333, 0.5387], ["N", 0.8333, 0.6667, 0.5387], ["N", 0.8333, 0.1667, 0.5387], ["Ga", 0.0, 0.5, 0.4962], ["Ga", 0.1667, 0.8333, 0.4962], ["Ga", 0.0, 0.0, 0.4962], ["Ga", 0.1667, 0.3333, 0.4962], ["Ga", 0.3333, 0.6667, 0.4962], ["Ga", 0.3333, 0.1667, 0.4962], ["Ga", 0.5, 0.5, 0.4962], ["Ga", 0.6667, 0.8333, 0.4962], ["Ga", 0.5, 0.0, 0.4962], ["Ga", 0.6667, 0.3333, 0.4962], ["Ga", 0.8333, 0.6667, 0.4962], ["Ga", 0.8333, 0.1667, 0.4962], ["N", 0.1667, 0.6667, 0.4823], ["N", 0.3333, 1.0, 0.4823], ["N", 0.1667, 0.1667, 0.4823], ["N", 0.3333, 0.5, 0.4823], ["N", 0.5, 0.8333, 0.4823], ["N", 0.5, 0.3333, 0.4823], ["N", 0.6667, 0.6667, 0.4823], ["N", 0.8333, 1.0, 0.4823], ["N", 0.6667, 0.1667, 0.4823], ["N", 0.8333, 0.5, 0.4823], ["N", 0.0, 0.8333, 0.4823], ["N", 1.0, 0.3333, 0.4823], ["Ga", 0.1667, 0.6667, 0.4398], ["Ga", 0.3333, 1.0, 0.4398], ["Ga", 0.1667, 0.1667, 0.4398], ["Ga", 0.3333, 0.5, 0.4398], ["Ga", 0.5, 0.8333, 0.4398], ["Ga", 0.5, 0.3333, 0.4398], ["Ga", 0.6667, 0.6667, 0.4398], ["Ga", 0.8333, 1.0, 0.4398], ["Ga", 0.6667, 0.1667, 0.4398], ["Ga", 0.8333, 0.5, 0.4398], ["Ga", 0.0, 0.8333, 0.4398], ["Ga", 1.0, 0.3333, 0.4398], ["N", 0.0, 0.5, 0.4259], ["N", 0.1667, 0.8333, 0.4259], ["N", 0.0, 0.0, 0.4259], ["N", 0.1667, 0.3333, 0.4259], ["N", 0.3333, 0.6667, 0.4259], ["N", 0.3333, 0.1667, 0.4259], ["N", 0.5, 0.5, 0.4259], ["N", 0.6667, 0.8333, 0.4259], ["N", 0.5, 0.0, 0.4259], ["N", 0.6667, 0.3333, 0.4259], ["N", 0.8333, 0.6667, 0.4259], ["N", 0.8333, 0.1667, 0.4259], ["Ga", 0.0, 0.5, 0.3835], ["Ga", 0.1667, 0.8333, 0.3835], ["Ga", 0.0, 0.0, 0.3835], ["Ga", 0.1667, 0.3333, 0.3835], ["Ga", 0.3333, 0.6667, 0.3835], ["Ga", 0.3333, 0.1667, 0.3835], ["Ga", 0.5, 0.5, 0.3835], ["Ga", 0.6667, 0.8333, 0.3835], ["Ga", 0.5, 0.0, 0.3835], ["Ga", 0.6667, 0.3333, 0.3835], ["Ga", 0.8333, 0.6667, 0.3835], ["Ga", 0.8333, 0.1667, 0.3835], ["N", 0.1667, 0.6667, 0.3696], ["N", 0.3333, 1.0, 0.3696], ["N", 0.1667, 0.1667, 0.3696], ["N", 0.3333, 0.5, 0.3696], ["N", 0.5, 0.8333, 0.3696], ["N", 0.5, 0.3333, 0.3696], ["N", 0.6667, 0.6667, 0.3696], ["N", 0.8333, 1.0, 0.3696], ["N", 0.6667, 0.1667, 0.3696], ["N", 0.8333, 0.5, 0.3696], ["N", 0.0, 0.8333, 0.3696], ["N", 1.0, 0.3333, 0.3696], ["H", 0.3333, 1.0, 0.3474], ["H", 0.1667, 0.1667, 0.3474], ["H", 0.3333, 0.5, 0.3474], ["H", 0.5, 0.8333, 0.3474], ["H", 0.6667, 0.6667, 0.3474], ["H", 0.6667, 0.1667, 0.3474], ["H", 0.8333, 0.5, 0.3474], ["H", 0.0, 0.8333, 0.3474], ["H", 1.0, 0.3333, 0.3474], ["Ga", 0.9932, 0.4944, 0.9995], ["Ga", 0.1628, 0.8326, 0.9993], ["Ga", 0.0061, 0.0073, 0.9986], ["Ga", 0.1692, 0.3284, 0.0138], ["Ga", 0.3215, 0.6543, 0.9999], ["Ga", 0.3353, 0.1661, 0.0029], ["Ga", 0.497, 0.4923, 0.9996], ["Ga", 0.664, 0.8265, 0.9987], ["Ga", 0.4981, 0.9976, 0.9971], ["Ga", 0.6574, 0.3321, 0.9991], ["Ga", 0.8302, 0.6643, 0.9991], ["Ga", 0.8331, 0.1611, 0.9977], ["N", 0.1594, 0.6623, 0.0135], ["N", 0.3333, 0.9964, 0.0137], ["N", 0.1687, 0.1617, 0.0172], ["N", 0.3356, 0.4983, 0.0158], ["N", 0.4935, 0.8269, 0.0117], ["N", 0.4984, 0.3319, 0.0162], ["N", 0.6616, 0.6606, 0.0135], ["N", 0.8315, 0.9963, 0.0128], ["N", 0.667, 0.1657, 0.0115], ["N", 0.8285, 0.4945, 0.0134], ["N", 0.9969, 0.8351, 0.0131], ["N", 0.9993, 0.3289, 0.0141], ["Ga", 0.1657, 0.6666, 0.056], ["Ga", 0.3338, 0.9985, 0.0561], ["Ga", 0.1666, 0.1618, 0.059], ["Ga", 0.3382, 0.5041, 0.0582], ["Ga", 0.4999, 0.8335, 0.0552], ["Ga", 0.5007, 0.3339, 0.0573], ["Ga", 0.6666, 0.6663, 0.0559], ["Ga", 0.8331, 0.9993, 0.0555], ["Ga", 0.6661, 0.1665, 0.0551], ["Ga", 0.832, 0.4994, 0.0559], ["Ga", 0.9994, 0.8333, 0.0556], ["Ga", 0.9956, 0.3329, 0.0575], ["N", 0.0, 0.5, 0.0703], ["N", 0.1667, 0.8333, 0.0703], ["N", 0.0, 0.0, 0.0703], ["N", 0.1667, 0.3333, 0.0703], ["N", 0.3333, 0.6667, 0.0703], ["N", 0.3333, 0.1667, 0.0703], ["N", 0.5, 0.5, 0.0703], ["N", 0.6667, 0.8333, 0.0703], ["N", 0.5, 0.0, 0.0703], ["N", 0.6667, 0.3333, 0.0703], ["N", 0.8333, 0.6667, 0.0703], ["N", 0.8333, 0.1667, 0.0703], ["Ga", 0.0, 0.5, 0.1127], ["Ga", 0.1667, 0.8333, 0.1127], ["Ga", 0.0, 0.0, 0.1127], ["Ga", 0.1667, 0.3333, 0.1127], ["Ga", 0.3333, 0.6667, 0.1127], ["Ga", 0.3333, 0.1667, 0.1127], ["Ga", 0.5, 0.5, 0.1127], ["Ga", 0.6667, 0.8333, 0.1127], ["Ga", 0.5, 0.0, 0.1127], ["Ga", 0.6667, 0.3333, 0.1127], ["Ga", 0.8333, 0.6667, 0.1127], ["Ga", 0.8333, 0.1667, 0.1127], ["N", 0.1667, 0.6667, 0.1266], ["N", 0.3333, 1.0, 0.1266], ["N", 0.1667, 0.1667, 0.1266], ["N", 0.3333, 0.5, 0.1266], ["N", 0.5, 0.8333, 0.1266], ["N", 0.5, 0.3333, 0.1266], ["N", 0.6667, 0.6667, 0.1266], ["N", 0.8333, 1.0, 0.1266], ["N", 0.6667, 0.1667, 0.1266], ["N", 0.8333, 0.5, 0.1266], ["N", 0.0, 0.8333, 0.1266], ["N", 1.0, 0.3333, 0.1266], ["Ga", 0.1667, 0.6667, 0.1691], ["Ga", 0.3333, 1.0, 0.1691], ["Ga", 0.1667, 0.1667, 0.1691], ["Ga", 0.3333, 0.5, 0.1691], ["Ga", 0.5, 0.8333, 0.1691], ["Ga", 0.5, 0.3333, 0.1691], ["Ga", 0.6667, 0.6667, 0.1691], ["Ga", 0.8333, 1.0, 0.1691], ["Ga", 0.6667, 0.1667, 0.1691], ["Ga", 0.8333, 0.5, 0.1691], ["Ga", 0.0, 0.8333, 0.1691], ["Ga", 1.0, 0.3333, 0.1691], ["N", 0.0, 0.5, 0.183], ["N", 0.1667, 0.8333, 0.183], ["N", 0.0, 0.0, 0.183], ["N", 0.1667, 0.3333, 0.183], ["N", 0.3333, 0.6667, 0.183], ["N", 0.3333, 0.1667, 0.183], ["N", 0.5, 0.5, 0.183], ["N", 0.6667, 0.8333, 0.183], ["N", 0.5, 0.0, 0.183], ["N", 0.6667, 0.3333, 0.183], ["N", 0.8333, 0.6667, 0.183], ["N", 0.8333, 0.1667, 0.183], ["Ga", 0.0, 0.5, 0.2255], ["Ga", 0.1667, 0.8333, 0.2255], ["Ga", 0.0, 0.0, 0.2255], ["Ga", 0.1667, 0.3333, 0.2255], ["Ga", 0.3333, 0.6667, 0.2255], ["Ga", 0.3333, 0.1667, 0.2255], ["Ga", 0.5, 0.5, 0.2255], ["Ga", 0.6667, 0.8333, 0.2255], ["Ga", 0.5, 0.0, 0.2255], ["Ga", 0.6667, 0.3333, 0.2255], ["Ga", 0.8333, 0.6667, 0.2255], ["Ga", 0.8333, 0.1667, 0.2255], ["N", 0.1667, 0.6667, 0.2394], ["N", 0.3333, 1.0, 0.2394], ["N", 0.1667, 0.1667, 0.2394], ["N", 0.3333, 0.5, 0.2394], ["N", 0.5, 0.8333, 0.2394], ["N", 0.5, 0.3333, 0.2394], ["N", 0.6667, 0.6667, 0.2394], ["N", 0.8333, 1.0, 0.2394], ["N", 0.6667, 0.1667, 0.2394], ["N", 0.8333, 0.5, 0.2394], ["N", 0.0, 0.8333, 0.2394], ["N", 1.0, 0.3333, 0.2394], ["H", 0.3333, 1.0, 0.2615], ["H", 0.1667, 0.1667, 0.2615], ["H", 0.3333, 0.5, 0.2615], ["H", 0.5, 0.8333, 0.2615], ["H", 0.6667, 0.6667, 0.2615], ["H", 0.6667, 0.1667, 0.2615], ["H", 0.8333, 0.5, 0.2615], ["H", 0.0, 0.8333, 0.2615], ["H", 1.0, 0.3333, 0.2615], ["O", 0.6112, 0.9589, 0.8575], ["O", 0.346, 0.1906, 0.9636], ["La", 0.3891, 0.974, 0.8474], ["B", 0.4863, 0.2046, 0.8111], ["La", 0.7642, 0.6415, 0.6884], ["La", 0.6831, 0.9812, 0.6772], ["O", 0.0967, 0.4389, 0.7805], ["O", 0.5108, 0.4392, 0.6932], ["B", 0.6162, 0.0065, 0.8852], ["B", 0.7849, 0.815, 0.8051], ["La", 0.844, 0.5187, 0.7667], ["O", 0.6219, 0.9985, 0.7261], ["O", 0.468, 0.4459, 0.9603], ["O", 0.2422, 0.0156, 0.8808], ["O", 0.0499, 0.5332, 0.6489], ["O", 0.7912, 0.1393, 0.8012], ["O", 0.6885, 0.5829, 0.8659], ["O", 0.4054, 0.8807, 0.7994], ["O", 0.8987, 0.7791, 0.909], ["La", 0.206, 0.9621, 0.687], ["La", 0.2527, 0.3893, 0.8082], ["O", 0.4696, 0.4752, 0.7774], ["O", 0.8808, 0.1391, 0.6473], ["B", 0.7137, 0.1998, 0.7938], ["B", 0.2001, 0.7159, 0.8823], ["B", 0.1683, 0.664, 0.6494], ["O", 0.0707, 0.6777, 0.7698], ["O", 0.6037, 0.3233, 0.9596], ["O", 0.1347, 0.3806, 0.899], ["O", 0.8623, 0.1765, 0.9576], ["O", 0.0591, 0.6584, 0.8754], ["O", 0.3604, 0.6483, 0.8089], ["La", 0.2685, 0.2436, 0.8765], ["La", 0.6849, 0.8445, 0.7452], ["B", 0.8461, 0.3749, 0.7082], ["O", 0.6069, 0.7773, 0.6464], ["O", 0.6268, 0.7473, 0.7025], ["O", 0.3907, 0.138, 0.7174], ["La", 0.5621, 0.2527, 0.6779], ["B", 0.4615, 0.3142, 0.9507], ["O", 0.4997, 0.0002, 0.9566], ["O", 0.2874, 0.5927, 0.9617], ["O", 0.0748, 0.3783, 0.8481], ["O", 0.8634, 0.7327, 0.6477], ["O", 0.6618, 0.8131, 0.9589], ["La", 0.0432, 0.3006, 0.6802], ["La", 0.1132, 0.3556, 0.9481], ["O", 0.9701, 0.412, 0.7235], ["O", 0.6917, 0.611, 0.7543], ["La", 0.9507, 0.2315, 0.7597], ["O", 0.2923, 0.7336, 0.8606], ["O", 0.9674, 0.8884, 0.7087], ["O", 0.4528, 0.2324, 0.8376], ["La", 0.1127, 0.6262, 0.8206], ["La", 0.5419, 0.6746, 0.8532], ["O", 0.9984, 0.0587, 0.8843], ["La", 0.7209, 0.2325, 0.9297], ["O", 0.1612, 0.786, 0.6476], ["O", 0.896, 0.2936, 0.8834], ["O", 0.1155, 0.1429, 0.8277], ["La", 0.9976, 0.8541, 0.8655], ["La", 0.3182, 0.0164, 0.9297], ["La", 0.203, 0.6178, 0.74], ["O", 0.7776, 0.4468, 0.9075], ["B", 0.9965, 0.0245, 0.7096], ["O", 0.6522, 0.6912, 0.7992], ["O", 0.8085, 0.8573, 0.8332], ["O", 0.53, 0.06, 0.8931], ["La", 0.9982, 0.6454, 0.9307], ["La", 0.8692, 0.9577, 0.9306], ["O", 0.7945, 0.2629, 0.6902], ["O", 0.9821, 0.4592, 0.9596], ["O", 0.6151, 0.199, 0.8132], ["O", 0.6685, 0.42, 0.6445], ["La", 0.3479, 0.3186, 0.7318], ["O", 0.2995, 0.6767, 0.6475], ["O", 0.2736, 0.8349, 0.7184], ["O", 0.8255, 0.6488, 0.9602], ["O", 0.2221, 0.3723, 0.6483], ["O", 0.1254, 0.1332, 0.7006], ["O", 0.8968, 0.0601, 0.7176], ["O", 0.5394, 0.6812, 0.9019], ["La", 0.4233, 0.5715, 0.6731], ["O", 0.2568, 0.4636, 0.7105], ["O", 0.3355, 0.1367, 0.6512], ["O", 0.4426, 0.758, 0.7622], ["O", 0.7344, 0.2634, 0.7675], ["B", 0.6003, 0.5848, 0.7766], ["O", 0.402, 0.1527, 0.7876], ["La", 0.4592, 0.7754, 0.9342], ["La", 0.6563, 0.5677, 0.9216], ["B", 0.0378, 0.3605, 0.8773], ["O", 0.3768, 0.4414, 0.8502], ["O", 0.4448, 0.2988, 0.9189], ["La", 0.7314, 0.4156, 0.8578], ["O", 0.1608, 0.8405, 0.9598], ["O", 0.5418, 0.0403, 0.6509], ["O", 0.1571, 0.2138, 0.766], ["O", 0.7088, 0.011, 0.9052], ["O", 0.8714, 0.8891, 0.7828], ["O", 0.8692, 0.5162, 0.8167], ["O", 0.149, 0.8647, 0.8255], ["B", 0.4073, 0.7622, 0.7913], ["La", 0.447, 0.9997, 0.7494], ["O", 0.7835, 0.4539, 0.7121], ["La", 0.129, 0.0112, 0.7922], ["La", 0.8811, 0.1059, 0.8491], ["O", 0.0484, 0.0815, 0.9615], ["O", 0.2459, 0.7641, 0.9098]]}, "structure_after_r2scan": {"lattice_angstrom": [[9.567, 5.524, 0.0], [-9.567, 5.524, 0.0], [0.0, 0.0, 46.078]], "sites_fractional": [["Ga", 0.0052, 0.5012, 0.6082], ["Ga", 0.1714, 0.8327, 0.6069], ["Ga", 0.9969, 0.9965, 0.6037], ["Ga", 0.1785, 0.3411, 0.611], ["Ga", 0.3401, 0.6731, 0.6073], ["Ga", 0.3304, 0.1601, 0.6107], ["Ga", 0.5211, 0.4946, 0.6081], ["Ga", 0.6613, 0.8228, 0.6102], ["Ga", 0.5058, 0.0095, 0.612], ["Ga", 0.6671, 0.3493, 0.6073], ["Ga", 0.8425, 0.678, 0.6105], ["Ga", 0.8393, 0.166, 0.6102], ["N", 0.1702, 0.6654, 0.5931], ["N", 0.3373, 0.9993, 0.5953], ["N", 0.1659, 0.1674, 0.5963], ["N", 0.3501, 0.5066, 0.5967], ["N", 0.5045, 0.842, 0.5954], ["N", 0.4912, 0.3208, 0.5924], ["N", 0.6739, 0.667, 0.5939], ["N", 0.8285, 0.9936, 0.595], ["N", 0.6757, 0.1787, 0.597], ["N", 0.8421, 0.5091, 0.5958], ["N", 0.0097, 0.8382, 0.5932], ["N", 0.0069, 0.3349, 0.596], ["Ga", 0.167, 0.6664, 0.5517], ["Ga", 0.3348, 0.0005, 0.5531], ["Ga", 0.1682, 0.1681, 0.5529], ["Ga", 0.3363, 0.5011, 0.5534], ["Ga", 0.5009, 0.8355, 0.5532], ["Ga", 0.4982, 0.3315, 0.5514], ["Ga", 0.6675, 0.667, 0.5524], ["Ga", 0.8311, 0.9987, 0.5524], ["Ga", 0.6675, 0.1681, 0.5538], ["Ga", 0.835, 0.5019, 0.5529], ["Ga", 0.0009, 0.8328, 0.5515], ["Ga", 0.001, 0.3334, 0.5533], ["N", 0.0, 0.5, 0.5387], ["N", 0.1667, 0.8333, 0.5387], ["N", 0.0, 0.0, 0.5387], ["N", 0.1667, 0.3333, 0.5387], ["N", 0.3333, 0.6667, 0.5387], ["N", 0.3333, 0.1667, 0.5387], ["N", 0.5, 0.5, 0.5387], ["N", 0.6667, 0.8333, 0.5387], ["N", 0.5, 0.0, 0.5387], ["N", 0.6667, 0.3333, 0.5387], ["N", 0.8333, 0.6667, 0.5387], ["N", 0.8333, 0.1667, 0.5387], ["Ga", 0.0, 0.5, 0.4962], ["Ga", 0.1667, 0.8333, 0.4962], ["Ga", 0.0, 0.0, 0.4962], ["Ga", 0.1667, 0.3333, 0.4962], ["Ga", 0.3333, 0.6667, 0.4962], ["Ga", 0.3333, 0.1667, 0.4962], ["Ga", 0.5, 0.5, 0.4962], ["Ga", 0.6667, 0.8333, 0.4962], ["Ga", 0.5, 0.0, 0.4962], ["Ga", 0.6667, 0.3333, 0.4962], ["Ga", 0.8333, 0.6667, 0.4962], ["Ga", 0.8333, 0.1667, 0.4962], ["N", 0.1667, 0.6667, 0.4823], ["N", 0.3333, 1.0, 0.4823], ["N", 0.1667, 0.1667, 0.4823], ["N", 0.3333, 0.5, 0.4823], ["N", 0.5, 0.8333, 0.4823], ["N", 0.5, 0.3333, 0.4823], ["N", 0.6667, 0.6667, 0.4823], ["N", 0.8333, 1.0, 0.4823], ["N", 0.6667, 0.1667, 0.4823], ["N", 0.8333, 0.5, 0.4823], ["N", 0.0, 0.8333, 0.4823], ["N", 1.0, 0.3333, 0.4823], ["Ga", 0.1667, 0.6667, 0.4398], ["Ga", 0.3333, 1.0, 0.4398], ["Ga", 0.1667, 0.1667, 0.4398], ["Ga", 0.3333, 0.5, 0.4398], ["Ga", 0.5, 0.8333, 0.4398], ["Ga", 0.5, 0.3333, 0.4398], ["Ga", 0.6667, 0.6667, 0.4398], ["Ga", 0.8333, 1.0, 0.4398], ["Ga", 0.6667, 0.1667, 0.4398], ["Ga", 0.8333, 0.5, 0.4398], ["Ga", 0.0, 0.8333, 0.4398], ["Ga", 1.0, 0.3333, 0.4398], ["N", 0.0, 0.5, 0.4259], ["N", 0.1667, 0.8333, 0.4259], ["N", 0.0, 0.0, 0.4259], ["N", 0.1667, 0.3333, 0.4259], ["N", 0.3333, 0.6667, 0.4259], ["N", 0.3333, 0.1667, 0.4259], ["N", 0.5, 0.5, 0.4259], ["N", 0.6667, 0.8333, 0.4259], ["N", 0.5, 0.0, 0.4259], ["N", 0.6667, 0.3333, 0.4259], ["N", 0.8333, 0.6667, 0.4259], ["N", 0.8333, 0.1667, 0.4259], ["Ga", 0.0, 0.5, 0.3835], ["Ga", 0.1667, 0.8333, 0.3835], ["Ga", 0.0, 0.0, 0.3835], ["Ga", 0.1667, 0.3333, 0.3835], ["Ga", 0.3333, 0.6667, 0.3835], ["Ga", 0.3333, 0.1667, 0.3835], ["Ga", 0.5, 0.5, 0.3835], ["Ga", 0.6667, 0.8333, 0.3835], ["Ga", 0.5, 0.0, 0.3835], ["Ga", 0.6667, 0.3333, 0.3835], ["Ga", 0.8333, 0.6667, 0.3835], ["Ga", 0.8333, 0.1667, 0.3835], ["N", 0.1667, 0.6667, 0.3696], ["N", 0.3333, 1.0, 0.3696], ["N", 0.1667, 0.1667, 0.3696], ["N", 0.3333, 0.5, 0.3696], ["N", 0.5, 0.8333, 0.3696], ["N", 0.5, 0.3333, 0.3696], ["N", 0.6667, 0.6667, 0.3696], ["N", 0.8333, 1.0, 0.3696], ["N", 0.6667, 0.1667, 0.3696], ["N", 0.8333, 0.5, 0.3696], ["N", 0.0, 0.8333, 0.3696], ["N", 1.0, 0.3333, 0.3696], ["H", 0.3333, 1.0, 0.3474], ["H", 0.1667, 0.1667, 0.3474], ["H", 0.3333, 0.5, 0.3474], ["H", 0.5, 0.8333, 0.3474], ["H", 0.6667, 0.6667, 0.3474], ["H", 0.6667, 0.1667, 0.3474], ["H", 0.8333, 0.5, 0.3474], ["H", 0.0, 0.8333, 0.3474], ["H", 1.0, 0.3333, 0.3474], ["Ga", 0.9914, 0.4988, 0.9994], ["Ga", 0.1615, 0.8347, 0.9988], ["Ga", 0.0023, 0.0063, 0.9981], ["Ga", 0.1674, 0.3295, 0.0122], ["Ga", 0.3191, 0.6557, 0.0002], ["Ga", 0.3328, 0.1674, 0.0032], ["Ga", 0.4951, 0.494, 0.0], ["Ga", 0.6613, 0.8278, 0.9985], ["Ga", 0.4957, 0.0013, 0.9971], ["Ga", 0.6553, 0.3342, 0.9993], ["Ga", 0.8279, 0.6657, 0.9987], ["Ga", 0.8312, 0.1637, 0.9973], ["N", 0.1578, 0.6648, 0.0137], ["N", 0.331, 0.9981, 0.0139], ["N", 0.165, 0.1623, 0.0168], ["N", 0.3334, 0.4994, 0.0159], ["N", 0.4914, 0.8293, 0.0117], ["N", 0.4964, 0.3334, 0.0166], ["N", 0.6601, 0.6625, 0.0136], ["N", 0.829, 0.9981, 0.0127], ["N", 0.6655, 0.1679, 0.0117], ["N", 0.8263, 0.4965, 0.0136], ["N", 0.9951, 0.8357, 0.0131], ["N", 0.9983, 0.332, 0.0136], ["Ga", 0.1653, 0.6671, 0.0559], ["Ga", 0.3334, 0.9986, 0.056], ["Ga", 0.1662, 0.1625, 0.0585], ["Ga", 0.3373, 0.5034, 0.058], ["Ga", 0.4995, 0.8337, 0.0549], ["Ga", 0.5006, 0.334, 0.0574], ["Ga", 0.6666, 0.6666, 0.0557], ["Ga", 0.8327, 0.9995, 0.0552], ["Ga", 0.6659, 0.1667, 0.0549], ["Ga", 0.8316, 0.4998, 0.0557], ["Ga", 0.9991, 0.8335, 0.0553], ["Ga", 0.9959, 0.3331, 0.057], ["N", 0.0, 0.5, 0.0703], ["N", 0.1667, 0.8333, 0.0703], ["N", 0.0, 0.0, 0.0703], ["N", 0.1667, 0.3333, 0.0703], ["N", 0.3333, 0.6667, 0.0703], ["N", 0.3333, 0.1667, 0.0703], ["N", 0.5, 0.5, 0.0703], ["N", 0.6667, 0.8333, 0.0703], ["N", 0.5, 0.0, 0.0703], ["N", 0.6667, 0.3333, 0.0703], ["N", 0.8333, 0.6667, 0.0703], ["N", 0.8333, 0.1667, 0.0703], ["Ga", 0.0, 0.5, 0.1127], ["Ga", 0.1667, 0.8333, 0.1127], ["Ga", 0.0, 0.0, 0.1127], ["Ga", 0.1667, 0.3333, 0.1127], ["Ga", 0.3333, 0.6667, 0.1127], ["Ga", 0.3333, 0.1667, 0.1127], ["Ga", 0.5, 0.5, 0.1127], ["Ga", 0.6667, 0.8333, 0.1127], ["Ga", 0.5, 0.0, 0.1127], ["Ga", 0.6667, 0.3333, 0.1127], ["Ga", 0.8333, 0.6667, 0.1127], ["Ga", 0.8333, 0.1667, 0.1127], ["N", 0.1667, 0.6667, 0.1266], ["N", 0.3333, 1.0, 0.1266], ["N", 0.1667, 0.1667, 0.1266], ["N", 0.3333, 0.5, 0.1266], ["N", 0.5, 0.8333, 0.1266], ["N", 0.5, 0.3333, 0.1266], ["N", 0.6667, 0.6667, 0.1266], ["N", 0.8333, 1.0, 0.1266], ["N", 0.6667, 0.1667, 0.1266], ["N", 0.8333, 0.5, 0.1266], ["N", 0.0, 0.8333, 0.1266], ["N", 1.0, 0.3333, 0.1266], ["Ga", 0.1667, 0.6667, 0.1691], ["Ga", 0.3333, 1.0, 0.1691], ["Ga", 0.1667, 0.1667, 0.1691], ["Ga", 0.3333, 0.5, 0.1691], ["Ga", 0.5, 0.8333, 0.1691], ["Ga", 0.5, 0.3333, 0.1691], ["Ga", 0.6667, 0.6667, 0.1691], ["Ga", 0.8333, 1.0, 0.1691], ["Ga", 0.6667, 0.1667, 0.1691], ["Ga", 0.8333, 0.5, 0.1691], ["Ga", 0.0, 0.8333, 0.1691], ["Ga", 1.0, 0.3333, 0.1691], ["N", 0.0, 0.5, 0.183], ["N", 0.1667, 0.8333, 0.183], ["N", 0.0, 0.0, 0.183], ["N", 0.1667, 0.3333, 0.183], ["N", 0.3333, 0.6667, 0.183], ["N", 0.3333, 0.1667, 0.183], ["N", 0.5, 0.5, 0.183], ["N", 0.6667, 0.8333, 0.183], ["N", 0.5, 0.0, 0.183], ["N", 0.6667, 0.3333, 0.183], ["N", 0.8333, 0.6667, 0.183], ["N", 0.8333, 0.1667, 0.183], ["Ga", 0.0, 0.5, 0.2255], ["Ga", 0.1667, 0.8333, 0.2255], ["Ga", 0.0, 0.0, 0.2255], ["Ga", 0.1667, 0.3333, 0.2255], ["Ga", 0.3333, 0.6667, 0.2255], ["Ga", 0.3333, 0.1667, 0.2255], ["Ga", 0.5, 0.5, 0.2255], ["Ga", 0.6667, 0.8333, 0.2255], ["Ga", 0.5, 0.0, 0.2255], ["Ga", 0.6667, 0.3333, 0.2255], ["Ga", 0.8333, 0.6667, 0.2255], ["Ga", 0.8333, 0.1667, 0.2255], ["N", 0.1667, 0.6667, 0.2394], ["N", 0.3333, 1.0, 0.2394], ["N", 0.1667, 0.1667, 0.2394], ["N", 0.3333, 0.5, 0.2394], ["N", 0.5, 0.8333, 0.2394], ["N", 0.5, 0.3333, 0.2394], ["N", 0.6667, 0.6667, 0.2394], ["N", 0.8333, 1.0, 0.2394], ["N", 0.6667, 0.1667, 0.2394], ["N", 0.8333, 0.5, 0.2394], ["N", 0.0, 0.8333, 0.2394], ["N", 1.0, 0.3333, 0.2394], ["H", 0.3333, 1.0, 0.2615], ["H", 0.1667, 0.1667, 0.2615], ["H", 0.3333, 0.5, 0.2615], ["H", 0.5, 0.8333, 0.2615], ["H", 0.6667, 0.6667, 0.2615], ["H", 0.6667, 0.1667, 0.2615], ["H", 0.8333, 0.5, 0.2615], ["H", 0.0, 0.8333, 0.2615], ["H", 1.0, 0.3333, 0.2615], ["O", 0.5906, 0.9657, 0.8579], ["O", 0.34, 0.1928, 0.9642], ["La", 0.3731, 0.9811, 0.8461], ["B", 0.4391, 0.2035, 0.8062], ["La", 0.7529, 0.6731, 0.6845], ["La", 0.6699, 0.9921, 0.6782], ["O", 0.0367, 0.432, 0.7789], ["O", 0.4873, 0.4416, 0.6952], ["B", 0.5967, 0.0179, 0.8853], ["B", 0.7476, 0.8097, 0.8074], ["La", 0.8163, 0.5263, 0.7659], ["O", 0.6293, 0.0243, 0.7286], ["O", 0.4626, 0.4478, 0.9611], ["O", 0.2225, 0.0205, 0.8807], ["O", 0.0477, 0.5366, 0.6489], ["O", 0.7529, 0.1516, 0.8011], ["O", 0.6292, 0.5525, 0.8674], ["O", 0.3999, 0.8975, 0.7983], ["O", 0.8802, 0.7851, 0.9079], ["La", 0.1921, 0.964, 0.6858], ["La", 0.2035, 0.3887, 0.806], ["O", 0.4297, 0.4761, 0.7787], ["O", 0.8687, 0.1397, 0.6482], ["B", 0.6742, 0.2091, 0.7929], ["B", 0.193, 0.726, 0.8803], ["B", 0.1659, 0.6681, 0.6489], ["O", 0.042, 0.6896, 0.7697], ["O", 0.5987, 0.3256, 0.9604], ["O", 0.0762, 0.4023, 0.8989], ["O", 0.8563, 0.1834, 0.9574], ["O", 0.0517, 0.6764, 0.8746], ["O", 0.2962, 0.6457, 0.7998], ["La", 0.2367, 0.2388, 0.8723], ["La", 0.665, 0.8475, 0.747], ["B", 0.8301, 0.398, 0.7042], ["O", 0.6152, 0.7768, 0.6482], ["O", 0.6083, 0.7585, 0.7037], ["O", 0.3825, 0.1459, 0.714], ["La", 0.5419, 0.2745, 0.6766], ["B", 0.4552, 0.3164, 0.9511], ["O", 0.4928, 0.0088, 0.9569], ["O", 0.2819, 0.5951, 0.9621], ["O", 0.0346, 0.3802, 0.8466], ["O", 0.8806, 0.7632, 0.6457], ["O", 0.6544, 0.8154, 0.9589], ["La", 0.029, 0.3076, 0.6806], ["La", 0.1053, 0.3702, 0.9458], ["O", 0.9453, 0.4238, 0.7213], ["O", 0.6557, 0.6087, 0.7569], ["La", 0.9005, 0.2302, 0.7566], ["O", 0.2785, 0.7359, 0.8577], ["O", 0.949, 0.8937, 0.7079], ["O", 0.3835, 0.2121, 0.8318], ["La", 0.0784, 0.6315, 0.8202], ["La", 0.5043, 0.6674, 0.8547], ["O", 0.9819, 0.0754, 0.8843], ["La", 0.7124, 0.2428, 0.9289], ["O", 0.1583, 0.7891, 0.6471], ["O", 0.8439, 0.2796, 0.8784], ["O", 0.0778, 0.1385, 0.8271], ["La", 0.9833, 0.8659, 0.865], ["La", 0.3113, 0.0268, 0.9287], ["La", 0.1745, 0.6212, 0.742], ["O", 0.7706, 0.4581, 0.9064], ["B", 0.9828, 0.0319, 0.7084], ["O", 0.6103, 0.6945, 0.8003], ["O", 0.7714, 0.8446, 0.8359], ["O", 0.523, 0.088, 0.8911], ["La", 0.9891, 0.6542, 0.9291], ["La", 0.8551, 0.9675, 0.9297], ["O", 0.7747, 0.2848, 0.6861], ["O", 0.9769, 0.4711, 0.9596], ["O", 0.5701, 0.2052, 0.8115], ["O", 0.6243, 0.4543, 0.6385], ["La", 0.3223, 0.3135, 0.7339], ["O", 0.2976, 0.6822, 0.6472], ["O", 0.2533, 0.8422, 0.7182], ["O", 0.8205, 0.651, 0.9599], ["O", 0.2105, 0.3745, 0.6497], ["O", 0.1155, 0.1369, 0.701], ["O", 0.8839, 0.0704, 0.7146], ["O", 0.5115, 0.6768, 0.9028], ["La", 0.4042, 0.5759, 0.6766], ["O", 0.2338, 0.4668, 0.7123], ["O", 0.3263, 0.1424, 0.6499], ["O", 0.4266, 0.7766, 0.7591], ["O", 0.6921, 0.2695, 0.7662], ["B", 0.5611, 0.5846, 0.7783], ["O", 0.3721, 0.1644, 0.7802], ["La", 0.4502, 0.7864, 0.935], ["La", 0.6397, 0.5702, 0.9214], ["B", 0.9884, 0.3622, 0.8749], ["O", 0.3278, 0.442, 0.848], ["O", 0.4401, 0.3012, 0.9197], ["La", 0.7001, 0.4081, 0.8574], ["O", 0.1606, 0.8425, 0.9595], ["O", 0.5299, 0.0456, 0.651], ["O", 0.1172, 0.2145, 0.7653], ["O", 0.6734, 0.006, 0.9071], ["O", 0.8384, 0.8872, 0.7859], ["O", 0.8326, 0.524, 0.8162], ["O", 0.1312, 0.8754, 0.8244], ["B", 0.3789, 0.7736, 0.7875], ["La", 0.4357, 0.012, 0.7477], ["O", 0.7738, 0.4837, 0.7069], ["La", 0.1, 0.013, 0.7909], ["La", 0.8509, 0.1043, 0.8464], ["O", 0.0363, 0.0734, 0.961], ["O", 0.246, 0.7779, 0.9074]]}, "definitions": "The barrier for holes is the channel's valence edge less the insulator's, and that for electrons is the insulator's conduction edge less the channel's. By our own rule, the glass's valence edge passes over one filled level for every 20 anions, which in oxides usually puts it 0.2 to 0.7 eV under the highest, and with nitrogen can put it further. Its conduction edge passes over up to as many empty levels that are spread over fewer than ten atoms.", "run_times": ["r²SCAN and HSE06 on the channel's crystal (4 atoms): 11 s on 16 vCPUs (Intel Xeon).", "melt, quench and vibrations of the glass with PET-MAD, 6 runs (100 atoms): 1,218 to 2,133 s each on 4 vCPUs (AMD EPYC, Intel Xeon).", "r²SCAN relaxation of the glass in the DFT code, 6 runs (100 atoms): 133 to 934 s each on 16 vCPUs (AMD EPYC, Intel Xeon).", "levels of the glass in the DFT code, once with HSE06 and twice with dielectric-dependent PBE0, 6 runs (100 atoms): 219 to 405 s each on 16 vCPUs (AMD EPYC, Intel Xeon).", "melt and quench of the insulator on the channel with PET-MAD, 10 runs (277 atoms): 961 to 1,580 s each on 16 vCPUs (AMD EPYC, Intel Xeon).", "r²SCAN relaxation of the stack in the DFT code, 10 runs (367 atoms): 563 to 1,688 s each on 16 vCPUs (Intel Xeon)."]}